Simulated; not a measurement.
{"formula": "BaCdGa4O8", "space_group": "Imm2", "property": "spin–orbit splittings at the band edges", "method": {"name": "r²SCAN with spin–orbit coupling", "program": "dft", "known_error": "In our tests on 11 semiconductors with no atom heavier than tellurium, r²SCAN's split-off energies were typically 5% under the measured ones (in Carrier and Wei, arXiv:cond-mat/0403409), while its gaps are usually too narrow, and its spin splittings have had only one test against measurement (Sakano et al., arXiv:1205.3005)."}, "notes": ["The bands, and so the gap, were made self-consistent with spin–orbit coupling, with no atom moved.", "Coordinates of k are in the reciprocal axes of the conventional cell.", "The remaining notes are on the crystal's structure and ground state.", "The gap in r²SCAN is typically 20 to 30% too narrow, by our tests."], "values": {"r²SCAN_gap_without_the_coupling_eV": 3.0, "r²SCAN_gap_with_the_coupling_eV": 3.0, "valence_top_at": "near k = (0, 0.38, 0)", "conduction_bottom_at": "Γ", "valence_spin_splitting_meV": 2, "conduction_spin_splitting_meV": 0, "conduction_spin_splitting_coefficient_α_eV_Å": "under 0.05"}, "structure": {"cell": {"a": 8.156, "b": 9.144, "c": 5.135}, "sites": [["Ba", "2a", 0, 0, 0], ["Cd", "2b", 0, 0.5, 0.4211], ["Ga", "8e", 0.2092, 0.3338, 0.9465], ["O", "4c", 0.1852, 0, 0.5521], ["O", "4d", 0, 0.3279, 0.0824], ["O", "8e", 0.2027, 0.3353, 0.5868]], "relaxed_in": "r²SCAN", "starting_structure": "a calculated one, made by putting other elements into a structure from the Materials Project or the Crystallography Open Database and relaxing it with the learned potential PET-OMat"}, "ground_state": {"method": "r²SCAN", "program": "dft", "energy_above_hull_meV_per_atom": 22, "magnetic_order": "none"}, "notes_on_the_results": {"notes": ["Without the coupling, neither edge is a threefold level that lies clear of the other bands, so no split-off energy is given.", "Spins at the valence edge: the band's two branches lie 2.3 meV apart. The edge is a valley away from the k-points at which time reversal makes them meet, so it has no linear coefficient.", "Spins at the conduction edge: the band's two branches lie within 1 meV of each other. Near Γ they have no splitting that is linear in k, or one with a coefficient under 0.05 eV Å."]}, "run_times": {"this_property": ["r²SCAN+SOC single point with band energies (14 atoms, 45 k-points, with a search for the band edges over many further k-points): 38 s on 16 vCPUs (Intel Xeon)."]}}